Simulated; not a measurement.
{"formula": "Cu2MgGeSe4", "space_group": "I-42m", "property": "barrier to an ion's migration", "of": {"ion": "Cu", "charge": 1, "mechanism": "vacancy", "path": "the easiest"}, "method": {"name": "HSE06 in a supercell, on paths from nudged elastic bands in the learned potential PET-MAD", "program": "The DFT code, with UPET 0.3.1 and ASE 3.30 for the paths", "known_error": "In our tests on 21 barriers of charged defects in insulators, nearly all of them vacancies, HSE06 missed the measured one by 0.16 eV on average and was too low in 17, where r²SCAN missed by 0.13 eV."}, "notes": ["The barrier is the least energy, above the lowest form of one isolated vacancy, at which the hops that were found join into an endless path. The energy to make the vacancy, its binding to other defects, and zero-point motion are left out.", "The supercell has 64 atoms and repeats every 11.4 Å, with the crystal's lattice held. The vacancy is made by removing Cu⁺, against a uniform background charge, so no polaron goes with it. The lattice is r²SCAN's, and HSE06's own could give another barrier. The potential has no notion of charge, so its own energies may be those of another charge.", "The potential's own figures come from structures that the learned potential PET-MAD relaxed and DFT didn't. The potential was trained on r²SCAN, and has no notion of charge.", "HSE06 samples the supercell's whole zone with a mesh of 4 k-points.", "The search follows a limited number of forms and hops, and can miss a lower path.", "Fixed settings of the search for hops, unless a run says otherwise: BFGS relaxes the defect's forms to 0.015 eV/Å or for 150 steps, whichever comes first. Each hop is first relaxed halfway along, in up to 5 of the roomiest ways past the atoms in between. Only hops that may bear on a barrier, and a few more, get a band, by one of those ways. Another way gets one only if its middle lies below that band's top, so a lower way can be missed. A band starts with 5 to 9 images between its ends, and has springs of 1 eV/Å² and the improved tangent. FIRE moves it to 0.3 eV/Å or for 25 steps, and then, with its top image climbing and looser limits for the others, to 0.04 eV/Å or for 80 steps. A band that passes a resting place is split there. A top image that hasn't settled is then moved on its own, by BFGS. A hop is given up if its ends relax to other places, if over 0.12 eV/Å is left on its top image, or if an atom jumps over 2.2 Å between images. In a larger cell BFGS relaxes each form and saddle to 0.01 eV/Å or for 110 steps, with a saddle kept from moving along its unstable mode, or along its band if none is found. It counts as lost there if its fastest atom's distance to one of its 4 nearest neighbours changes by over 0.3 Å. Any band still running 120 minutes into the search is stopped, and so is any relaxation at 180 minutes.", "Fixed settings of the denser bands in PET-MAD: up to 12 hops that still have no saddle, and may decide the easiest path or the barrier that was asked for, get such bands from two starts, and keep the lower. Those have 7 to 35 images between their ends, whatever number the run has set, and springs of 5 eV/Å². FIRE moves them whole for up to 250 steps, and only then do their top images climb, by BFGS. They are given up 220 minutes into the search, and in this potential the search's other two limits on time are 180 minutes longer than usual.", "Fixed settings of DFT's correction of a hop: it takes up to 10 quasi-Newton steps, which start from the potential's force constants and move no atom over 0.2 Å. They end once the next is predicted to change the energy by under 0.02 eV, or 0.06 after the last that is allowed, and that change is added. A saddle whose first forces reach 0.15 eV/Å (rms) is also tested by a step off it, if any step is left. HSE06 takes its own such steps after the semilocal functional's, from that one's geometry and force constants wherever it has settled the cell.", "The remaining notes are on the crystal's structure and ground state.", "r²SCAN puts Cu's and Ag's filled d levels too high, so such a compound's gap is typically 0.6 to 1.1 eV too narrow, and can close."], "caution": "Some of these results are doubtful; see the notes after them.", "values": {"barrier_eV": 0.97, "path_crosses_the_crystal": "along c", "hops_calculated_in_DFT": [{"between": "two Cu sites", "length_Å": 5.53, "direction": "along c", "saddle_above_the_lowest_form_eV": 0.97}, {"between": "two Cu sites", "length_Å": 4.04, "direction": "along ⟨110⟩", "saddle_above_the_lowest_form_eV": 1.08}], "neighbours_of_the_moving_ion": {"at_the_limiting_saddle": "2 Se at 2.31 Å, 2 more Se at 2.81 to 2.87 Å and 2 Mg at 2.93 to 2.98 Å", "nearest_other_atom_there": "Ge at 3.06 Å", "nearest_Se_there_had_they_not_moved": "2.17 Å", "nearest_Se_when_it_is_on_its_lattice_site": "4 at 2.41 Å"}, "by_the_learned_potential_alone": {"barrier_without_size_correction_eV": 0.99, "energies_along_the_limiting_hop_without_size_correction_eV": [0.0, 0.18, 0.68, 0.99, 0.93, 0.88, 0.99, 0.78, 0.33, 0.05, 0.0], "limiting_hop_bows_by_Å": 0.0}}, "structure": {"cell": {"a": 5.72, "c": 11.06}, "sites": [["Cu", "4d", 0, 0.5, 0.25], ["Mg", "2a", 0, 0, 0], ["Ge", "2b", 0, 0, 0.5], ["Se", "8i", 0.2357, 0.2357, 0.3678]], "relaxed_in": "r²SCAN", "starting_structure": "a calculated one, made by putting other elements into a structure from the Materials Project or the Crystallography Open Database and relaxing it with the learned potential PET-OMat"}, "ground_state": {"method": "r²SCAN", "program": "dft", "energy_above_hull_meV_per_atom": 18, "magnetic_order": "none"}, "notes_on_the_results": {"notes": ["The barrier isn't corrected for the strain between the defect and its periodic copies, which is often worth 0.1 eV. The potential's correction, from a cell of 320 atoms (21.2 Å), wasn't applied, since not every form and saddle could be followed into that cell.", "In the potential, and before any correction for the cell's size, the limiting hop has a resting place on the way, 0.11 eV below the saddle.", "For comparison, r²SCAN by the DFT code puts the limiting saddle 1.03 eV above the same form of the vacancy, in the same supercell, where HSE06 has 0.97. r²SCAN's forces were already small for the vacancy, which it left as the potential had relaxed it.", "On the vacancy as the potential had relaxed it, HSE06 found forces of 0.23 eV/Å (rms), and took 1 step, which moved atoms by up to 0.04 Å. On the saddle as r²SCAN had relaxed it, HSE06 found forces of 0.20 eV/Å (rms), and took 1 step, which moved atoms by up to 0.04 Å.", "Of 3 candidate hops, the potential has a finished band for each. With no correction for the cell's size, it has the limiting hop's top at 0.99 eV. The lowest hop that this calculation left to the potential is one of 5.72 Å along a, with its top at 1.38 eV.", "HSE06's barrier was sought only for the easiest path. In the semilocal functional, the easiest path takes 1.03 eV, and joining hops into one network in all three directions takes 1.12 eV, by a calculation that rests partly on structures which only the potential relaxed.", "In the supercell the potential has 0.99 eV for the saddle that limits its own easiest path, and on the same structures, with no atom moved, a second potential, PET-OMat, has 0.98 eV."]}, "run_times": {"this_property": ["HSE06 single point (8 atoms, 75 k-points): 18 s on 16 vCPUs (Intel Xeon).", "HSE06 single point, 8 runs (63 atoms, 4 k-points, charged cell): 42 s to 2.4 min each on 32 vCPUs, summing to 12 min.", "r²SCAN single point, 2 runs: 11 s (8 atoms, 75 k-points) and 85 s (63 atoms, 4 k-points, charged cell) on 4 vCPUs (Intel Xeon).", "r²SCAN single point, 3 runs (63 atoms, 4 k-points, charged cell): 22 to 31 s each on 16 vCPUs (Intel Xeon), summing to 77 s.", "The learned potential PET-MAD, relaxations and nudged elastic bands for a vacancy's hops, then single points of the smaller cell in PET-OMat (63 atoms, at least 3 paths, minima and saddles relaxed again with 319 atoms): 3.2 min on 16 vCPUs (AMD EPYC).", "The learned potential PET-MAD, finite-difference Hessian to precondition DFT's steps, 3 runs (63 atoms): 29 to 53 s each on 4 vCPUs, summing to 2.2 min.", "Together these used 7.9 vCPU-hours."]}}